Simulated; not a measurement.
{"formula": "In2GeTe4", "space_group": "I-4", "property": "refractive index and optical absorption", "method": {"name": "r²SCAN+rVV10 by independent particles, moved to HSE06's gap, without excitons, local fields, phonons or spin–orbit coupling", "program": "dft", "known_error": "In our tests on 54 crystals with direct gaps over 1.2 eV, it missed the refractive index measured below the gap by 3% on average, while Abbe numbers were about a quarter too high, and absorption near the edge was often only half the measured."}, "notes": ["The onsets share the error of HSE06's gap. In our tests on 150 semiconductors to which it gave 1 to 4 eV, HSE06 missed the measured gap by 0.3 eV on average, and was up to about 1 eV too narrow in ionic ones.", "Coordinates of k are in the reciprocal axes of the conventional cell.", "The remaining notes are on the crystal's structure and ground state.", "Without spin–orbit coupling, a narrow gap in r²SCAN+rVV10 of a compound of Sb, Te, Hg or Tl can be too wide as well as too narrow."], "caution": "Some of these results are doubtful; see the notes after them.", "values": {"refractive_index_at_long_wavelengths": 3.26, "electronic_permittivity": 10.6, "refractive_index_at_589_nm": 3.1, "refractive_index_at_589_nm_by_polarisation": {"across c": 3.22, "along c": 2.85}, "birefringence_at_long_wavelengths": 0.007, "birefringence_at_589_nm": 0.369, "abbe_number": null, "onset_of_direct_absorption_at_1_per_μm_eV": 1.68, "onset_above_band_gap_eV": 0.62, "onset_of_direct_absorption_at_10_per_μm_eV": 1.68, "direct_absorption_at_589_nm_per_μm": 21, "efficiency_of_an_ideal_solar_cell_0.5_μm_thick_by_direct_absorption_percent": 15.9}, "structure": {"cell": {"a": 6.387, "c": 12.404}, "sites": [["In", "2a", 0, 0, 0], ["In", "2c", 0, 0.5, 0.25], ["Ge", "2b", 0, 0, 0.5], ["Te", "8g", 0.2203, 0.7337, 0.8598]], "relaxed_in": "r²SCAN+rVV10", "starting_structure": "a calculated one from the Open Quantum Materials Database"}, "ground_state": {"method": "r²SCAN+rVV10", "program": "dft", "energy_above_hull_meV_per_atom": 111, "magnetic_order": "none"}, "notes_on_the_results": {"notes": ["Every transition is moved up by 0.33 eV, which makes the least direct gap 1.68 eV, as in HSE06. The band gap in HSE06 is 1.06 eV, and without phonons nothing is absorbed between the two.", "The transition across r²SCAN+rVV10's least direct gap, at a point near k = (0.42, 0.47, 0.5), is allowed: its Kane energy 2|p|²/m is 1.38 eV, as a mean over polarisations (0.28 across c and 3.6 along c).", "Up to 9 eV, the mean ε₂, smoothed, has peaks of 13 at 1.8 eV, 12 at 3.0 eV and 16 at 4.0 eV.", "Light of 589 nm lies above the direct gap, so the index there is the real part of a complex one, which we haven't tested and which can change fast with the wavelength. The mean index rises by 0.6388 from 656 to 486 nm, for an Abbe number of 3.3, which doesn't count, since the crystal absorbs at or near those wavelengths.", "Sunlight (AM1.5G) offers 45.3 mA/cm² above the band gap of 1.06 eV, of which a film 500 nm thick on a mirror, with no reflection at its front, absorbs 23.1 by direct transitions. With only the radiative loss of a perfect absorber with that gap, a film's efficiency would be 15.9%. With so indirect a gap a real film also absorbs with a phonon's help, as silicon does, and could be far more efficient.", "Spin–orbit coupling, which is left out, narrows the least direct gap by 0.17 eV, and may move the onsets by as much."]}, "run_times": {"this_property": ["HSE06 single point with band energies (7 atoms, 75 k-points, bands at 9 k-points): 46 s on 16 vCPUs (AMD EPYC).", "r²SCAN+rVV10 single point with independent-particle optics, 2 runs (7 atoms, 128 k-points): 39 s (1 k-point for the optics, 13 empty bands) and 2.4 min (44 empty bands) on 4 vCPUs (AMD EPYC).", "Together these used 24 vCPU-minutes."]}}